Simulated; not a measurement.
{"formula": "MgNbPd6", "space_group": "P4/mmm", "property": "Bader charges", "method": {"name": "r²SCAN, with Bader's analysis of the density", "program": "our DFT code", "known_error": "In our tests on over 100 crystals, our DFT code's and VASP's mean charges of an element differed by 0.01 e in the median, and by about 0.3 e at most, in perchlorates, where our DFT code's match a calculation with all the electrons."}, "notes": ["Sites are numbered by element in the order of the structure's list, and are given only where an element's atoms differ by 0.05 e or more.", "A Bader charge is not an oxidation state: in a salt it's usually smaller, and in an alloy it also counts how the atoms share the space.", "Our own script averages the atoms' charges, and gives any maximum of the density on a bond between two like atoms of a non-metal or metalloid to those atoms.", "Electrons between the atoms, as in an electride, count as an atom's unless the density has a maximum there."], "structure": {"cell": {"a": 3.944, "c": 7.827}, "sites": [["Mg", "1a", 0, 0, 0], ["Nb", "1b", 0, 0, 0.5], ["Pd", "1c", 0.5, 0.5, 0], ["Pd", "1d", 0.5, 0.5, 0.5], ["Pd", "4i", 0, 0.5, 0.2564]], "relaxed_in": "r²SCAN", "starting_structure": "a calculated one from the Open Quantum Materials Database"}, "values": {"mean_charges_e": {"Mg": 1.6, "Nb": 1.55, "Pd": -0.53}, "charges_of_unlike_sites_e": {"Pd1": -0.63, "Pd2": -0.44, "Pd3": -0.52}, "mean_basin_volumes_Å3": {"Mg": 5.5, "Nb": 12.5, "Pd": 17.3}}, "ground_state": {"method": "r²SCAN", "program": "our DFT code", "energy_above_hull_meV_per_atom": 0, "magnetic_order": "none"}, "run_times": {"this_property": ["Our DFT code, r²SCAN single point with Bader charges (8 atoms, 810 k-points): 26 s on 4 vCPUs (AMD EPYC)."]}}